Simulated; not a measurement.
{"formula": "Li4Ta3NbO12", "space_group": "R3", "property": "barrier to an ion's migration", "of": {"ion": "Li", "charge": 1, "mechanism": "vacancy", "path": "the easiest that leads in all three directions"}, "method": {"name": "r²SCAN in a supercell, on paths from nudged elastic bands in the learned potential PET-MAD", "program": "The DFT code, with UPET 0.3.1 and ASE 3.30 for the paths"}, "notes": ["The barrier is the least energy, above the lowest form of one isolated vacancy, at which the hops that were found join into one network in three directions. The energy to make the vacancy, its binding to other defects, and zero-point motion are left out.", "The supercell has 80 atoms and repeats every 10.3 Å, with the crystal's lattice held. The vacancy is made by removing Li⁺, against a uniform background charge, so no polaron goes with it.", "The potential's own values, the neighbours at the saddle and the size corrections come from structures that the learned potential PET-MAD relaxed and DFT didn't. The potential was trained on r²SCAN, and has no notion of charge.", "Each energy has its own size correction, for the strain between the defect and its periodic copies, which the potential finds in a cell of 320 atoms.", "An element's sites are numbered in the order in which the structure lists them.", "Fixed settings of the search for hops, unless a run says otherwise: BFGS relaxes the defect's forms to 0.015 eV/Å or for 150 steps, whichever comes first. A band starts with 5 to 9 images between its ends, and has springs of 1 eV/Å² and the improved tangent. FIRE moves it to 0.3 eV/Å or for 25 steps, and then, with its top image climbing and looser limits for the others, to 0.04 eV/Å or for 80 steps. A band that passes a resting place is split there. A top image that hasn't settled is then moved on its own, by BFGS. A hop is given up if its ends relax to other places, if over 0.12 eV/Å is left on its top image, or if an atom jumps over 2.2 Å between images. In a larger cell BFGS relaxes each form and saddle to 0.01 eV/Å or for 110 steps, with a saddle kept from moving along its band. Any band still running 120 minutes into the search is stopped, and so is any relaxation at 180 minutes.", "Fixed settings of DFT's correction of a hop: it takes up to 10 quasi-Newton steps, which start from the potential's force constants and move no atom over 0.2 Å. They end once the next is predicted to change the energy by under 0.02 eV, or 0.06 after the last that is allowed, and that change is added. A saddle whose first forces reach 0.15 eV/Å (rms) is also tested by a step off it, if any step is left.", "The values leave out spin–orbit coupling.", "The remaining notes are on the crystal's structure and ground state.", "In a wide-gap oxide of Ti, V, Nb, Ta, Mo or W, the gap in r²SCAN is typically 0 to 15% below the measured edge of absorption, by our tests."], "caution": "Some of these results are doubtful; see the notes after them.", "values": {"barrier_in_all_three_directions_eV": 1.38, "hops_calculated_in_DFT": [{"between": "Li2 and Li1", "length_Å": 3.77, "saddle_above_the_lowest_form_eV": 1.3}, {"between": "Li2 and Li3", "length_Å": 3.76, "saddle_above_the_lowest_form_eV": 1.32}, {"between": "Li1 and Li4", "length_Å": 3.73, "saddle_above_the_lowest_form_eV": 1.36}, {"between": "Li3 and Li4", "length_Å": 3.76, "saddle_above_the_lowest_form_eV": 1.38}], "energy_above_the_lowest_form_eV": {"Li2": 0.0, "Li3": 0.06, "Li1": 0.08, "Li4": 0.1}, "neighbours_of_the_moving_ion": {"at_the_limiting_saddle": "2 O at 1.74 to 1.79 Å, 3 more O at 2.08 to 2.59 Å and 4 Ta at 2.60 to 2.83 Å", "nearest_other_atom_there": "O at 2.89 Å", "nearest_O_there_had_they_not_moved": "1.44 to 1.60 Å", "nearest_O_when_it_is_on_its_lattice_site": "6 at 2.05 to 2.25 Å"}, "size_correction_in_the_barrier_eV": -0.04, "by_the_learned_potential_alone": {"barrier_in_all_three_directions_eV": 1.37, "energies_along_the_limiting_hop_without_size_correction_eV": [0.04, 0.21, 0.47, 0.98, 1.41, 1.24, 0.81, 0.33, 0.1], "limiting_hop_bows_by_Å": 0.7}}, "structure": {"cell": {"a": 5.136, "c": 27.638}, "sites": [["Li", "3a", 0, 0, 0], ["Li", "3a", 0, 0, 0.2489], ["Li", "3a", 0, 0, 0.4987], ["Li", "3a", 0, 0, 0.7482], ["Ta", "3a", 0, 0, 0.1405], ["Ta", "3a", 0, 0, 0.3905], ["Ta", "3a", 0, 0, 0.8904], ["Nb", "3a", 0, 0, 0.6402], ["O", "9b", 0.0459, 0.7025, 0.3567], ["O", "9b", 0.0469, 0.3439, 0.1067], ["O", "9b", 0.0469, 0.3436, 0.6066], ["O", "9b", 0.0471, 0.703, 0.8567]], "relaxed_in": "r²SCAN", "starting_structure": "an ordered model of a disordered alloy, made by putting other elements into a structure from the Materials Project or the Crystallography Open Database and relaxing it with the learned potential PET-OMat"}, "ground_state": {"method": "r²SCAN", "program": "dft", "energy_above_hull_meV_per_atom": 1, "magnetic_order": "none"}, "notes_on_the_results": {"notes": ["As the potential relaxes it, without DFT, the vacancy is lowest at Li2. It is 0.05 eV higher at Li3, 0.10 eV higher at Li1 and 0.11 eV higher at Li4.", "For the lowest vacancy, the limiting saddle, the other forms and the other saddles, DFT's energy is that of a structure which the potential relaxed and DFT didn't, since DFT's forces on it were already small.", "On the potential's vacancy and saddle, r²SCAN found forces of 0.05 eV/Å (rms), so small that the energy to be gained by relaxing was only estimated.", "The easiest path, which crosses the crystal in the ab plane, takes 1.30 eV, by a calculation that rests partly on structures which only the potential relaxed.", "In the supercell the potential has 1.30 eV for the saddle that limits its own easiest path, and on the same structures, with no atom moved, a second potential, PET-OMat, has 1.34 eV.", "The search follows a limited number of forms and hops, and can miss a lower path. Of 10 candidate hops, 8 were followed to a saddle."]}, "run_times": {"this_property": ["The learned potential PET-MAD, relaxations and nudged elastic bands for a vacancy's hops (79 atoms, at least 8 paths, minima and saddles relaxed again with 319 atoms): 4.0 min on 16 vCPUs (Intel Xeon).", "The learned potential PET-MAD, finite-difference Hessian to precondition DFT's steps, 8 runs (79 atoms): 50 to 78 s each on 4 vCPUs, summing to 8.4 min.", "r²SCAN single point, 8 runs (79 atoms, 1 k-point, charged cell): 11 to 16 s each on 4 vCPUs (AMD EPYC), summing to 1.8 min.", "Together these used 1.8 vCPU-hours."]}}